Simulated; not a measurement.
{"formula": "ZnBeS2", "space_group": "Cm", "property": "Bader charges", "method": {"name": "r²SCAN, with Bader's analysis of the density", "program": "our DFT code", "known_error": "In our tests on over 100 crystals, our DFT code's and VASP's mean charges of an element differed by 0.01 e in the median, and by about 0.3 e at most, in perchlorates, where our DFT code's match a calculation with all the electrons."}, "notes": ["Sites are numbered by element in the order of the structure's list, and are given only where an element's atoms differ by 0.05 e or more.", "A Bader charge is not an oxidation state: in a salt it's usually smaller, and in an alloy it also counts how the atoms share the space.", "Our own script averages the atoms' charges, and gives any maximum of the density on a bond between two like atoms of a non-metal or metalloid to those atoms.", "The remaining notes are on the crystal's structure and ground state.", "The gap in r²SCAN is typically 20 to 30% too narrow, by our tests."], "values": {"mean_charges_e": {"Zn": 0.95, "Be": 1.68, "S": -1.32}, "charges_of_unlike_sites_e": {"S1": -1.31, "S2": -1.15, "S3": -1.32, "S4": -1.49}, "mean_basin_volumes_Å3": {"Zn": 12.6, "Be": 2.1, "S": 26.3}}, "structure": {"cell": {"a": 11.983, "b": 3.611, "c": 6.317, "beta": 99.55}, "sites": [["Zn", "2a", 0, 0, 0], ["Zn", "2a", 0.2434, 0, 0.7345], ["Be", "2a", 0.4926, 0, 0.4851], ["Be", "2a", 0.7488, 0, 0.2483], ["S", "2a", 0.1962, 0, 0.0763], ["S", "2a", 0.4392, 0, 0.7849], ["S", "2a", 0.6717, 0, 0.5272], ["S", "2a", 0.9284, 0, 0.3209]], "relaxed_in": "r²SCAN", "starting_structure": "a calculated one from the Alexandria database"}, "ground_state": {"method": "r²SCAN", "program": "our DFT code", "energy_above_hull_meV_per_atom": 23, "magnetic_order": "none"}, "run_times": {"this_property": ["Our DFT code, r²SCAN single point with Bader charges (8 atoms, 288 k-points): 20 s on 4 vCPUs (AMD EPYC)."]}}